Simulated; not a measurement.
{"formula": "NbPt2Zn", "space_group": "P4/mmm", "property": "relaxed structure and formation energy", "method": {"name": "r²SCAN", "program": "our DFT code", "known_error": "On alloys and other crystals with few anions or none in our tests, it missed measured formation enthalpies by 0.05 eV per atom and volumes by 1.5% on average. Its competing phases and elements may have used one too. Put on one zero, their energies agreed within 0.13 meV per atom in nine of ten, but about one magnetic run in fifty ended in another state."}, "notes": ["A learned potential took the relaxation's first steps, and DFT finished it. No distortion of lower symmetry was looked for, except any that an order of spins or orbitals brings, so the crystal may be unstable against one.", "The values with spin–orbit coupling rest on a further run, with no atom moved. All the others leave it out. In our tests on six compounds, our DFT code and VASP differed by 0.01 eV per atom on average in the coupling's effect on the formation energy.", "The hull is built from a list of measured and predicted phases of these elements, in the same method. Most of those were relaxed by a learned potential and then loosely by DFT, which in a few left the potential's cell as it was.", "In our tests the cohesive energies of 22 transition metals missed by 0.4 eV per atom on average, and a compound carries its elements' errors in proportion.", "The states at the Fermi level are averaged over about 0.1 eV.", "The formation energy is relative to bcc Nb, fcc Pt and hcp Zn.", "Our list of phases has no other structure of this formula, so none was compared."], "structure": {"cell": {"a": 2.842, "c": 7.508}, "sites": [["Nb", "1a", 0, 0, 0], ["Pt", "2h", 0.5, 0.5, 0.263], ["Zn", "1b", 0, 0, 0.5]], "relaxed_in": "r²SCAN", "before_relaxation": {"source": "a calculated one from the Open Quantum Materials Database", "space_group": "P4/mmm", "cell": {"a": 2.861, "c": 7.615}, "sites": [["Nb", "1a", 0, 0, 0], ["Pt", "2h", 0.5, 0.5, 0.2603], ["Zn", "1b", 0, 0, 0.5]]}}, "values": {"formation_energy_eV_per_atom": -0.706, "energy_above_hull_meV_per_atom": 0, "cohesive_energy_eV_per_atom": 5.52, "band_gap_eV": 0.0, "states_at_fermi_level_per_eV_per_atom": 0.32, "unenhanced_sommerfeld_coefficient_mJ_per_K2_per_mol_of_atoms": 0.76, "density_g_per_cm3": 15.02, "volume_Å3_per_atom": 15.16, "magnetic_order": "none", "formation_energy_with_spin_orbit_eV_per_atom": -0.686, "band_gap_with_spin_orbit_eV": 0.0, "states_at_fermi_level_with_spin_orbit_per_eV_per_atom": 0.33, "dimensions_of_bonding": 3, "is_polar": false, "nearest_neighbours_Å": {"Pt–Zn": 2.68, "Nb–Pt": 2.82}, "neighbours": {"Nb": "8 Pt at 2.82 Å and 4 Nb at 2.84 Å [cuboctahedron]", "Pt": "4 Zn at 2.68 Å, 4 Nb at 2.82 Å and 4 Pt at 2.84 Å [cuboctahedron]", "Zn": "8 Pt at 2.68 Å and 4 Zn at 2.84 Å [cuboctahedron]"}, "shortest_distances_of_other_pairs_Å": {"Nb–Zn": 3.75}, "lowest_mixture_of_other_formulas": [{"formula": "NbPt3Zn2", "space_group": "P4/mmm", "share_of_atoms": 0.75, "formation_energy_eV_per_atom": -0.67, "structure_is_from": "Alexandria"}, {"formula": "NbPt", "space_group": "P4/mmm", "share_of_atoms": 0.25, "formation_energy_eV_per_atom": -0.71, "structure_is_by_analogy": true}], "energy_above_that_mixture_meV_per_atom": -26}, "repeats": [{"of": "relaxation and ground state", "report": ["VASP relaxed NbPt₂Zn again in r²SCAN, from our DFT code's structure but with its own starting spins, with VASP's own PAW files and energies of the elements. Our DFT code's values are in brackets.", "It has space group P4/mmm, with a = 2.843 Å (2.842 Å), c = 7.510 Å (7.508 Å), and no atom shifted by more than 0.003 Å within the cell.", "Formation energy: −0.706 eV per atom (−0.706).", "Volume: 15.17 Å³ per atom (15.16).", "Gap: 0.00 eV (0.00)."], "run_times": {"this_calculation": ["The learned potential PET-OMat, finite-difference Hessian to precondition DFT's relaxation, 3 runs (4 atoms): 7 to 12 s each on 4 vCPUs (AMD EPYC), summing to 28 s."]}}], "notes_on_the_results": {"notes": ["The relaxed crystal is itself among the listed phases, one from OQMD.", "No lower state came from starting with parallel or opposed spins."]}, "run_times": {"relaxation_and_ground_state": ["The learned potential PET-MAD, first guess at the structure, which DFT may not use (4 atoms): 11 s on 4 vCPUs (Intel Xeon).", "Our DFT code, r²SCAN single point, 10 runs: from 4 s (4 atoms, 144 k-points, spin-polarised) to 24 s (8 atoms, 288 k-points, spin-polarised, light settings) on 4 vCPUs, summing to 1.7 min.", "Our DFT code, r²SCAN relaxation, 2 runs (4 atoms): 16 s (588 k-points, 7 steps) and 20 s (3,468 k-points, 4 steps) on 4 vCPUs (Intel Xeon).", "Our DFT code, r²SCAN single point with band energies (4 atoms, 726 k-points, bands at 288 k-points): 10 s on 4 vCPUs (Intel Xeon 6975P-C).", "Our DFT code, r²SCAN single point with density of states (4 atoms, 2,250 k-points): 13 s on 4 vCPUs (Intel Xeon 6975P-C).", "Our DFT code, r²SCAN+SOC single point with density of states (4 atoms, 2,250 k-points): 78 s on 4 vCPUs (AMD EPYC 7R13).", "Together these used 17 vCPU-minutes."]}}